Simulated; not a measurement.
{"formula": "Ta2Se3", "space_group": "C2/m", "property": "optical response and colour of a metal", "method": {"name": "r²SCAN+rVV10", "program": "dft", "known_error": "In our tests on 21 metals, its reflectance near 633 nm missed the measured one by 4 percentage points in the median, but by 19 to 28 in copper, TiN and AuAl₂, and in an earlier test by 38 in VN."}, "notes": ["The spectrum is that of independent particles, without local fields or spin–orbit coupling. The free electrons' damping isn't calculated, but taken as 0.1 eV. The transitions between bands are smeared by 0.1 eV, and their lifetimes, which would smooth peaks and dips, are left out.", "A reflectance is a flat surface's at normal incidence, and the colour is that of its mirror reflection in daylight. They and ε are means over polarisations. The film is free-standing and has that mean ε, and the sunlight is AM1.5G. The sphere is far smaller than the wavelength, and a value for a range is a mean over photon energy. The dip is the lowest clear local minimum from 390 to 750 nm, and its place is only rough.", "Local fields would change ε most for light polarised perpendicular to its layers."], "caution": "The crystal's structure or ground state is in some doubt; see the notes after the results.", "structure": {"cell": {"a": 13.468, "b": 3.329, "c": 11.851, "beta": 123.22}, "sites": [["Ta", "4i", 0.086, 0, 0.1411], ["Ta", "4i", 0.2543, 0, 0.6066], ["Se", "4i", 0.0799, 0, 0.3533], ["Se", "4i", 0.3171, 0, 0.2886], ["Se", "4i", 0.3964, 0, 0.0271]], "relaxed_in": "r²SCAN+rVV10", "starting_structure": "a calculated one from the Alexandria database"}, "values": {"unscreened_plasma_energy_of_free_electrons_eV": null, "polarisation_of_plasmon_and_onset": "none, as they are those of the mean ε", "lowest_plasmon_eV": null, "interband_onset_eV": null, "reflectance_percent": {"450 nm": 30, "550 nm": 38, "633 nm": 34, "650 nm": 33}, "permittivity_at_633_nm": {"ε1": 9.7, "ε2": 7.7}, "dip_in_reflectance": {"wavelength_nm": 410, "reflectance_percent": 29}, "interband_ε2": {"0.5 eV": 17, "0.75 eV": 20, "1 eV": 18, "1.25 eV": 10, "1.5 eV": 9.7, "2 eV": 8.7, "3 eV": 6.1, "5 eV": 9.5}, "colour_CIELAB": {"L*": 67, "a*": -3, "b*": 9, "C*": 10}, "sunlight_absorbed_by_an_opaque_piece_percent": 62, "daylight_through_a_10_nm_film_percent": 42, "width_of_hyperbolic_range_eV": 0.0, "absorption_of_a_small_sphere_in_water_um2_per_um3": {"400 to 700 nm": 12, "700 to 1350 nm": 5.1}, "mean_interband_ε2_from_800_to_2500_nm": 15}, "ground_state": {"method": "r²SCAN+rVV10", "program": "dft", "energy_above_hull_meV_per_atom": 18, "magnetic_order": "none"}, "notes_on_the_results": {"notes": ["In this method it is a semimetal, whose few free carriers depend on how the Fermi level is smeared. Their plasma energy comes out about 1.0 eV (1.2 perpendicular to the ab plane, 1.1 along b and 0.9 along a), which is too rough to count as a value, and the plasmon gets none either.", "Up to 8 eV, the mean ε₂ of the transitions between bands has local peaks of 22 at 0.8 eV, 12 at 1.6 eV, 11 at 2.2 eV and 11 at 5.4 eV. It is already over 1 at 0.3 eV, the lowest energy that is looked at, so no onset is given.", "At 633 nm, by axis, ε is 5.8 + 9.4i at 15° from c, 10 + 3.4i at 19° from a and 13 + 10i along b. Depending on the polarisation, the reflectance runs from 28 to 39%, a contrast of 11 points.", "Between 0.5 and 5 eV, a small sphere of it in water absorbs with its most prominent peak at 2.44 eV, where its cross-section for each volume is 15 μm² per μm³ and ε is 1.0 + 8.1i for the polarisation that absorbs most. By 5 eV that cross-section has risen further, to 27. The sphere's plasmon needs ε₁ near −3.5 and a small ε₂.", "From 5.59 eV to 7.32 eV, ε₁ is negative for one polarisation and positive for another, and that is the widest of several such stretches. But to count as hyperbolic it has to be larger in size than ε₂ in both, and no such range is 0.05 eV wide. Within that stretch it comes nearest at 6.85 eV, where ε is −1.6 + 7.7i along b and 2.2 + 11i along a.", "The remaining notes are on the crystal's structure and ground state.", "Another structure of this formula, one built by analogy with a form of Nb₂Te₃, in space group C2/m too but with its atoms arranged differently, lies 16 meV per atom below the crystal.", "Another structure of this formula, one from the Materials Project in space group P2_1/m, lies 11 meV per atom below the crystal."]}, "run_times": {"this_property": ["r²SCAN+rVV10 single point with independent-particle optics (10 atoms, 320 k-points, 83 empty bands): 35 min on 16 vCPUs (AMD EPYC)."]}}